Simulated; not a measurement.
{"formula": "Ca5Zn4", "space_group": "P2_1/c", "property": "electric field gradients and quadrupole couplings", "method": {"name": "r²SCAN", "program": "dft", "known_error": "In our tests on 74 crystals, 83 quadrupole couplings of various elements lay typically 10% from the measured ones, and within 25% four times in five, though small ones can be far off."}, "notes": ["The gradients are for atoms at rest. Vzz is the tensor's principal value of largest size. A coupling is the size of eQVzz/h, for the isotope's tabulated quadrupole moment Q (Stone, IAEA, INDC(NDS)-0833, 2021). A site's number counts its element's sites in the structure's order."], "caution": "Some of these results are doubtful; see the notes after them.", "values": {"sites": {"Ca1": {"Vzz_1e21_V_per_m2": -0.55, "asymmetry": 0.45, "isotope": "43Ca", "quadrupole_coupling_size_MHz": 0.547, "highest_NQR_line_MHz": 0.115}, "Ca2": {"Vzz_1e21_V_per_m2": -0.92, "asymmetry": 0.81, "isotope": "43Ca", "quadrupole_coupling_size_MHz": 0.907, "highest_NQR_line_MHz": 0.181}, "Ca3": {"Vzz_1e21_V_per_m2": 1.36, "asymmetry": 0.43, "isotope": "43Ca", "quadrupole_coupling_size_MHz": 1.34, "highest_NQR_line_MHz": 0.281}, "Zn1": {"Vzz_1e21_V_per_m2": -1.76, "asymmetry": 0.48, "Vzz_axis": "towards a neighbouring Zn", "isotope": "67Zn", "quadrupole_coupling_size_MHz": 5.2, "highest_NQR_line_MHz": 1.5}, "Zn2": {"Vzz_1e21_V_per_m2": -4.45, "asymmetry": 0.23, "Vzz_axis": "at 12° to its shortest bond (to Zn)", "isotope": "67Zn", "quadrupole_coupling_size_MHz": 13.1, "highest_NQR_line_MHz": 3.9}}}, "structure": {"cell": {"a": 8.215, "b": 8.044, "c": 7.938, "beta": 106.28}, "sites": [["Ca", "2a", 0, 0, 0], ["Ca", "4e", 0.2654, 0.1797, 0.7482], ["Ca", "4e", 0.3051, 0.6755, 0.9154], ["Zn", "4e", 0.0057, 0.6131, 0.1125], ["Zn", "4e", 0.4163, 0.0239, 0.1102]], "relaxed_in": "r²SCAN", "starting_structure": "a calculated one from the Open Quantum Materials Database"}, "ground_state": {"method": "r²SCAN", "program": "dft", "energy_above_hull_meV_per_atom": 26, "magnetic_order": "none"}, "notes_on_the_results": {"notes": ["At Ca1, Ca2 and Ca3, a coarser mesh of k-points may change the gradient by up to a quarter, or by 0.04 × 10²¹ V/m² where it is small.", "Where the asymmetry is near 1, Vzz's sign and axis say little."]}, "run_times": {"this_property": ["r²SCAN single point with electric field gradients, 2 runs (18 atoms): 36 s (180 k-points) and 62 s (392 k-points) on 16 vCPUs (Intel Xeon)."]}}